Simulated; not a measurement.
{"formula": "Cs2CaF4", "space_group": "I4/mmm", "property": "electric field gradients and quadrupole couplings", "method": {"name": "r²SCAN", "program": "dft", "known_error": "In our tests on 74 crystals, 83 quadrupole couplings of various elements lay typically 10% from the measured ones, and within 25% four times in five, though small ones can be far off."}, "notes": ["The gradients are for atoms at rest. Vzz is the tensor's principal value of largest size. A coupling is the size of eQVzz/h, for the isotope's tabulated quadrupole moment Q (Stone, IAEA, INDC(NDS)-0833, 2021). A site's number counts its element's sites in the structure's order.", "The remaining notes are on the crystal's structure and ground state.", "The gap of a halide in r²SCAN is typically 25 to 35% too narrow, by our tests."], "values": {"sites": {"Cs": {"Vzz_1e21_V_per_m2": -2.41, "asymmetry": 0.0, "isotope": "133Cs", "quadrupole_coupling_size_MHz": 0.2, "highest_NQR_line_MHz": 0.043}, "Ca": {"Vzz_1e21_V_per_m2": -0.56, "asymmetry": 0.0, "Vzz_axis": "along c (towards a neighbouring F)", "isotope": "43Ca", "quadrupole_coupling_size_MHz": 0.552, "highest_NQR_line_MHz": 0.118}, "F1": {"Vzz_1e21_V_per_m2": 0.88, "asymmetry": 0.23}, "F2": {"Vzz_1e21_V_per_m2": 0.032, "asymmetry": 0.0}}}, "structure": {"cell": {"a": 4.491, "c": 14.869}, "sites": [["Cs", "4e", 0, 0, 0.3508], ["Ca", "2a", 0, 0, 0], ["F", "4c", 0, 0.5, 0], ["F", "4e", 0, 0, 0.1513]], "relaxed_in": "r²SCAN", "starting_structure": "a calculated one from the Materials Project"}, "ground_state": {"method": "r²SCAN", "program": "dft", "energy_above_hull_meV_per_atom": 0, "magnetic_order": "none"}, "run_times": {"this_property": ["r²SCAN single point with electric field gradients (7 atoms, 243 k-points): 5 s on 4 vCPUs (AMD EPYC)."]}}